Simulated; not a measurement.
{"formula": "Cr3Pt5", "space_group": "Cmmm", "property": "magnetic ground state among collinear orders", "method": {"name": "r²SCAN", "program": "dft", "known_error": "On metals of V to Ni other than oxides and halides in our tests, it told rightly whether a magnet has a net moment or is an antiferromagnet in 82 of 96, made strong magnets' net moments 14% too large on average, and gave moments to 13 of 22 that have no magnetic order. Its competing phases and elements may have used any of our builds. Put on one zero, their energies agreed within 0.13 meV per atom in nine of ten, but about one magnetic run in fifty ended in another state."}, "notes": ["The moments are spins alone, and a site's is that within a sphere whose radius is about 0.4 of its atom's shortest bond.", "A label such as Cr1 counts that element's sites, in the structure's order.", "The values with spin–orbit coupling rest on a further run, with no atom moved and the spins started along c. All the others leave it out.", "The polarisation is averaged over about 0.1 eV.", "Moments that are too large can reverse the polarisation's sign, as they do in iron.", "r²SCAN puts the magnetic metals Cr, Fe and Co too low in energy beside many of their compounds, so one that has been made can seem unstable, most of all where that element is among its competing phases.", "In our tests r²SCAN made most magnetic metals' net moments too large, a few by over half. A weak moment can be several times too large, and even a large one may not be real.", "r²SCAN's large moments on Cr made several metals' volumes over 5% too large in our tests."], "caution": "Some of these results are doubtful; see the notes after them.", "structure": {"cell": {"a": 7.766, "b": 7.704, "c": 3.902}, "sites": [["Cr", "2a", 0, 0, 0], ["Cr", "4h", 0.2548, 0, 0.5], ["Pt", "2b", 0.5, 0, 0], ["Pt", "4e", 0.25, 0.25, 0], ["Pt", "4j", 0, 0.2399, 0.5]], "relaxed_in": "r²SCAN", "starting_structure": "a calculated one from the Alexandria database"}, "values": {"magnetic_order": "ferrimagnetic", "kind_of_order_is_decided_in_this_method": true, "net_moment_μB_per_formula_unit": 3.18, "magnetisation_T": 0.32, "site_moments_μB": {"Cr1": -3.07, "Cr2": 3.09, "Pt1": 0.08, "Pt2": -0.04}, "spin_polarisation_at_fermi_level_percent": 28, "with_spin_orbit": {"sizes_of_spin_moments_μB": {"Cr": 3.07}, "net_spin_moment_μB_per_formula_unit": 3.14}, "without_it_on_the_same_k_points": {"sizes_of_spin_moments_μB": {"Cr": 3.08}, "net_spin_moment_μB_per_formula_unit": 3.23}, "list_of_orders": [{"order": "the ground state's order (spins opposed in all of the Cr1–Cr2 pairs at 2.93 Å, none of the Cr2–Cr2 pairs at 3.67 Å and none at 3.75 Å)", "energy_meV_per_magnetic_atom": -176}, {"order": "spins opposed in all of the Cr1–Cr2 pairs at 2.93 Å, all of the Cr2–Cr2 pairs at 3.67 Å and half at 3.75 Å", "energy_meV_per_magnetic_atom": -121}, {"order": "spins opposed in half of the Cr1–Cr2 pairs at 2.93 Å, all of the Cr2–Cr2 pairs at 3.67 Å and all at 3.75 Å", "energy_meV_per_magnetic_atom": -108}, {"order": "parallel spins", "energy_meV_per_magnetic_atom": 0}]}, "ground_state": {"method": "r²SCAN", "program": "dft", "energy_above_hull_meV_per_atom": 27}, "notes_on_the_results": {"notes": ["By their coarse meshes of k-points, the list's energies can be several meV off.", "Spins are opposed in all of the Cr1–Cr2 pairs at 2.78 Å and in none of the Cr2–Cr2 pairs at 3.81 Å.", "This is the lowest state found from 13 collinear starts. The list's distances and energies, per Cr, are from rougher runs with fewer k-points, on the structure relaxed from parallel spins. With the two compared states relaxed and with the full k-points, this state lies 231 meV per Cr below parallel spins. The list leaves out further states, from −59 up."]}}